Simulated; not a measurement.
{"formula": "La3RuPt", "space_group": "P2_1/c", "property": "plasma frequency and Fermi velocity", "method": {"name": "r²SCAN", "program": "The DFT code and BoltzTraP2 26.3.1", "known_error": "In our tests on 28 metals, its plasma frequencies missed the measured ones by 13% in the median and were mostly too high, most of all in the magnets Fe and FeSn, at 1.7 and 2.6 times the measured."}, "notes": ["BoltzTraP2 interpolated the bands from 5810 irreducible k-points. The sums over the Fermi surface are at 300 K, without spin–orbit coupling. The plasma frequency is Drude's, unscreened. All electrons are taken to have one mean free path λ, which isn't calculated. Correlations that make electrons heavier are left out."], "caution": "The crystal's structure or ground state is in some doubt; see the notes after the results.", "structure": {"cell": {"a": 8.813, "b": 7.611, "c": 8.776, "beta": 106.27}, "sites": [["La", "4e", 0.0401, 0.0081, 0.2234], ["La", "4e", 0.2872, 0.6665, 0.1043], ["La", "4e", 0.3412, 0.2017, 0.0221], ["Ru", "4e", 0.0455, 0.1922, 0.5008], ["Pt", "4e", 0.4002, 0.5288, 0.8213]], "relaxed_in": "r²SCAN", "starting_structure": "a calculated one from the Alexandria database"}, "values": {"plasma_frequency_eV": 2.11, "rms_fermi_velocity_1e5_m_per_s": 2.36, "resistivity_times_mean_free_path_1e-16_ohm_m2": 27.9, "lowest_plasma_frequency_eV": 1.9, "highest_plasma_frequency_eV": 2.37, "resistivity_times_mean_free_path_along_best_axis_1e-16_ohm_m2": 22.4, "resistivity_times_mean_free_path_along_worst_axis_1e-16_ohm_m2": 33.9}, "ground_state": {"method": "r²SCAN", "program": "dft", "energy_above_hull_meV_per_atom": 30, "magnetic_order": "none"}, "notes_on_the_results": {"notes": ["The plasma frequency is 2.37 eV at 10° from [101], 2.05 along b and 1.90 at 10° from [10−1], with a root mean square of 2.11. On their own k-mesh, these sums have 0.87 states per eV and atom at the Fermi level.", "The resistivity times λ is 22.4 × 10⁻¹⁶ Ω m² at 12° from [101], 29.8 along b and 33.9 at 12° from [10−1], with a harmonic mean of 27.9.", "The remaining notes are on the crystal's structure and ground state.", "Another structure of this formula, one built by analogy with a form of La₃RuAg, in space group Pnma, lies 19 meV per atom below the crystal."]}, "run_times": {"this_property": ["r²SCAN single point with band energies, 22 runs (20 atoms, 90 k-points): from 29 s (bands at 48 k-points) to 4.3 min (bands at 646 k-points) on 16 vCPUs, summing to 43 min.", "BoltzTraP2, band interpolation and Boltzmann transport, 5 runs (20 atoms): from 3 s (9 bands, 48 irreducible k-points) to 20 s (10 bands, 2,054 irreducible k-points) on 4 vCPUs (AMD EPYC), summing to 35 s.", "BoltzTraP2, band interpolation and Boltzmann transport (20 atoms, 10 bands, 5,810 irreducible k-points): 2.1 min on 32 vCPUs (AMD EPYC).", "Together these used 13 vCPU-hours."]}}